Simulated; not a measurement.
{"formula": "C14H15Br2NO", "space_group": "P-1", "property": "band gap", "method": {"name": "HSE06, without phonons or spin–orbit coupling, but for the values that name the coupling", "program": "dft", "known_error": "In our tests on crystals of molecules or rare-gas atoms, HSE06's gap was 2 to 4.6 eV narrower than our G₀W₀'s and 3.8 narrower than one measured band gap, though 0.3 above one edge of absorption."}, "notes": ["HSE06's band edges were sought on its k-mesh, at points where the ground state's bands lie at or near their edges, and where its own levels pointed to a narrower gap. So a place that symmetry doesn't fix is usually taken from those bands, and is only rough.", "Coordinates of k are in the reciprocal axes of the conventional cell."], "values": {"band_gap_eV": 4.77, "gap_type": "indirect", "valence_top_at": "zone-boundary point k = (0, 0.5, −0.5)", "conduction_bottom_at": "Γ", "least_direct_gap_eV": 4.85, "least_direct_gap_at": "near k = (−0.01, 0.27, 0.46)", "band_gap_with_spin_orbit_eV": 4.77}, "structure": {"cell": {"a": 5.501, "b": 8.421, "c": 14.466, "alpha": 89.22, "beta": 85.65, "gamma": 74.1}, "sites": [["C", "2i", 0.0116, 0.4674, 0.3424], ["C", "2i", 0.0125, 0.3077, 0.7816], ["C", "2i", 0.0391, 0.6428, 0.3184], ["C", "2i", 0.0611, 0.2327, 0.9699], ["C", "2i", 0.1156, 0.0859, 0.5912], ["C", "2i", 0.1626, 0.6614, 0.0559], ["C", "2i", 0.1795, 0.6259, 0.1495], ["C", "2i", 0.1923, 0.9643, 0.6698], ["C", "2i", 0.2281, 0.5026, 0.592], ["C", "2i", 0.2394, 0.2032, 0.8114], ["C", "2i", 0.2605, 0.1667, 0.9054], ["C", "2i", 0.2828, 0.3255, 0.56], ["C", "2i", 0.4493, 0.9583, 0.7047], ["C", "2i", 0.4669, 0.1215, 0.7471], ["H", "2i", -0.0016, 0.6003, 0.7202], ["H", "2i", 0.0772, 0.9083, 0.4263], ["H", "2i", 0.0464, -0.0081, 0.7276], ["H", "2i", 0.1776, 0.3978, 0.3766], ["H", "2i", 0.1986, 0.8421, 0.6432], ["H", "2i", 0.2103, 0.5847, 0.5324], ["H", "2i", 0.2339, 0.646, 0.3267], ["H", "2i", 0.2459, 0.0446, 0.5302], ["H", "2i", 0.3175, 0.6086, 0.0053], ["H", "2i", 0.3922, 0.5171, 0.6258], ["H", "2i", 0.3671, 0.905, 0.2124], ["H", "2i", 0.436, 0.0858, 0.927], ["H", "2i", 0.4036, 0.0797, 0.3522], ["H", "2i", 0.491, 0.8627, 0.7578], ["H", "2i", 0.4996, 0.2053, 0.6927], ["O", "2i", 0.4457, 0.2558, 0.5], ["N", "2i", 0.1247, 0.2529, 0.6102], ["Br", "2i", 0.0921, 0.1772, 0.0971], ["Br", "2i", 0.4888, 0.4724, 0.1795]], "relaxed_in": "r²SCAN+rVV10", "starting_structure": "a measured one from the Crystallography Open Database"}, "ground_state": {"method": "r²SCAN+rVV10", "program": "dft", "energy_above_hull_meV_per_atom": 197, "band_gap_eV": 3.83, "magnetic_order": "none"}, "notes_on_the_results": {"notes": ["Spin–orbit coupling doesn't change the gap in r²SCAN on this structure, and so is taken not to change HSE06's."]}, "run_times": {"this_property": ["HSE06 single point with band energies (66 atoms, 12 k-points, bands at 7 k-points): 29 s on 32 vCPUs (Intel Xeon).", "r²SCAN single point, 2 runs (66 atoms): 8 s (16 k-points) and 24 s (80 k-points) on 16 vCPUs (Intel Xeon).", "r²SCAN single point with band energies, 3 runs (66 atoms, 16 k-points): from 14 s (bands at 30 k-points) to 72 s (bands at 82 k-points) on 16 vCPUs (Intel Xeon), summing to 2.2 min.", "r²SCAN+SOC single point with band energies (66 atoms, 16 k-points, with a search for the band edges over many further k-points): 50 s on 16 vCPUs (Intel Xeon).", "Together these used 73 vCPU-minutes.", "Of these, the runs added for a study of the band edges with spin–orbit coupling (methods run: r²SCAN, r²SCAN+SOC) used 58 vCPU-minutes.", "A calculation may also rest on runs that weren't added for it."]}}